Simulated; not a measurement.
{"formula": "PbIn2O5", "space_group": "Cmcm", "property": "orbital make-up of the electronic states", "method": {"name": "r²SCAN, with Löwdin's projections of the states", "program": "our DFT code", "known_error": "In our tests on 61 crystals, our DFT code and VASP agreed within 0.05 eV on a centre and 1 point on a share nine times in ten, but another choice of orbitals often changes a share by 10 to 60% of itself, and typically moves a centre by 0.1 eV, or by 0.3 for an early metal's d and 0.7 for a metal's p."}, "notes": ["Our DFT code projects the states on free atoms' orbitals, made orthogonal by Löwdin's method, and our own script averages over energy, so counts and shares are approximate.", "A shell's centre is the mean energy of the middle 80% of its filled states, over all its element's atoms, and its marks are the means around their 10% and 90% points. Its count includes its share of the bonds, so a formally empty shell has one too.", "What a shell has below the lowest energy that is counted, as in the 2s bands of N, O and F, is left out, so its count can be short.", "Energies are from the valence-band top, and states are counted down to −12 eV, or −17 for Pb 6s and In 5s. A shell may have gaps between its marks, so its centre is a mean and needn't be a level. Weight in a distant band can pull a mark far out, and the centre too.", "The shares of the highest filled and the lowest empty state are means over any states that are degenerate with them. Those within 0.3 eV can differ, since a flatter band nearby can outweigh that state.", "The rest of the states lies in shells that aren't named, such as most elements' outer s, or in no orbital, as between the atoms.", "These states are calculated without spin–orbit coupling, which would split In 5p and Pb 6p.", "The remaining notes are on the crystal's structure and ground state.", "The gap of an oxide of Zn, Cd, In or tetravalent Sn in r²SCAN is often half the real one."], "values": {"filled_shells": {"Pb 6s": {"electrons_per_atom": 0.9, "centre_eV": -6.85, "lower_mark_eV": -7.7, "upper_mark_eV": -5.1}, "Pb 6p": {"electrons_per_atom": 0.9, "centre_eV": -3.11, "lower_mark_eV": -4.4, "upper_mark_eV": -1.5}, "In 5s": {"electrons_per_atom": 0.5, "centre_eV": -4.55, "lower_mark_eV": -6.2, "upper_mark_eV": -2.9}, "In 5p": {"electrons_per_atom": 0.7, "centre_eV": -2.7, "lower_mark_eV": -4.2, "upper_mark_eV": -1.3}, "O 2p": {"electrons_per_atom": 4.9, "centre_eV": -1.92, "lower_mark_eV": -4.6, "upper_mark_eV": -0.5}}, "shares_within_0.3_eV_of_the_valence_band_top_percent": {"O 2p": 94, "In 5p": 1, "the rest": 5}, "shares_within_0.3_eV_of_the_conduction_band_bottom_percent": {"In 5s": 30, "Pb 6s": 24, "O 2p": 23, "In 5p": 2, "Pb 6p": 1, "the rest": 20}, "shares_of_the_highest_filled_state_percent": {"O 2p": 95, "the rest": 5}, "shares_of_the_lowest_empty_state_percent": {"In 5s": 36, "Pb 6s": 26, "O 2p": 16, "the rest": 22}}, "structure": {"cell": {"a": 4.089, "b": 10.869, "c": 10.762}, "sites": [["Pb", "4c", 0, 0.1829, 0.25], ["In", "8f", 0, 0.1392, 0.5644], ["O", "4c", 0, 0.7628, 0.25], ["O", "8f", 0, 0.0476, 0.112], ["O", "8f", 0, 0.3002, 0.0773]], "relaxed_in": "r²SCAN", "starting_structure": "a calculated one from the Alexandria database"}, "ground_state": {"method": "r²SCAN", "program": "our DFT code", "energy_above_hull_meV_per_atom": 43, "magnetic_order": "none"}, "run_times": {"this_property": ["Our DFT code, r²SCAN single point with density of states (16 atoms, 192 k-points, 1,350-point k-mesh for the density of states): 48 s on 16 vCPUs (Intel Xeon)."]}}